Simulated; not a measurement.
{"formula": "RbCeNiSe3", "space_group": "Cmcm", "property": "band gap", "method": {"name": "HSE06, without phonons or spin–orbit coupling", "program": "dft", "known_error": "In our tests on 44 magnetic insulators of 3d metals, HSE06 missed the measured gap, mostly an edge of absorption, by 0.7 eV on average, and was usually too wide."}, "notes": ["Whether the gap is direct is judged in the zone of the magnetic cell, which is twice as large as the crystal's primitive cell and folds its bands.", "HSE06 can open a false gap in a magnetic chalcogenide, pnictide or intermetallic compound of V, Cr, Fe, Co or Ni that is really a metal, or make a real gap far too wide: in one of our tests three times the measured one.", "The remaining notes are on the crystal's structure and ground state.", "r²SCAN leaves the 4f electron of trivalent Ce at the Fermi level, which can make an insulator a metal. A partly filled 4f shell has several states in r²SCAN, and a calculation can end in one that is up to 0.1 eV per atom above the lowest.", "r²SCAN's large moments can open a gap in a chalcogenide or pnictide of Fe, Co or Ni that is really a metal, as FeSe is, though a real gap may also be over twice as wide.", "r²SCAN+rVV10 can choose the wrong magnetic order, or give one to a crystal that really has none."], "caution": "The crystal's structure or ground state is in some doubt; see the notes after the results.", "values": {"band_gap_eV": 1.18, "gap_type": "direct", "least_direct_gap_eV": 1.18}, "structure": {"cell": {"a": 4.134, "b": 14.727, "c": 10.901}, "sites": [["Rb", "4c", 0, 0.2597, 0.25], ["Ce", "4a", 0, 0, 0], ["Ni", "4c", 0, 0.5361, 0.25], ["Se", "4c", 0, 0.9449, 0.25], ["Se", "8f", 0, 0.3739, 0.5663]], "relaxed_in": "r²SCAN+rVV10", "starting_structure": "a calculated one from the Alexandria database"}, "ground_state": {"method": "r²SCAN+rVV10", "program": "dft", "energy_above_hull_meV_per_atom": 53, "band_gap_eV": 0.49, "magnetic_order": "antiferromagnetic"}, "notes_on_the_results": {"notes": ["The remaining notes are on the crystal's structure and ground state.", "In its magnetic order, a distortion strains the crystal by up to 0.4% and shifts atoms by up to 0.08 Å, which is averaged out in the structure that is given."]}, "run_times": {"this_property": ["HSE06 single point with band energies (24 atoms, 12 k-points, bands at 7 k-points, spin-polarised): 2.0 h on 32 vCPUs (Intel Xeon)."]}}